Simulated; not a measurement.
{"formula": "HgCd4O5", "space_group": "I4/m", "property": "surface energy and work function", "of": {"face": "(1 0 0)", "terminations": ["HgO, with CdO at 0.79 Å beneath it as cut", "CdO, with CdO at 0.68 Å and CdO at 1.51 Å beneath it as cut"]}, "method": {"name": "r²SCAN on a slab", "program": "dft", "known_error": "In our r²SCAN tests, work functions were 0.2 eV too low on average and up to 0.7 (37 faces of 16 crystals), and five elements' mean surface energies within 21% of measurement; compounds' are untested."}, "notes": ["The surface stress is rough: in our test on one face of a metal, it went from 0.8 to 1.9 N/m with the mesh and the thickness.", "The cut breaks 16.9 Cd–O (2.32 to 2.39 Å) and 5.6 Hg–O (2.45 Å) bonds per nm², for the two new faces together.", "The slab's two sides differ, so its energy and stress are their means, and any pair of numbers is in the order of the terminations.", "The slab is bare and stoichiometric. A learned potential (PET-OMat) chose its cut and starting positions, from which r²SCAN relaxed it, with its middle held. A reconstruction may have been missed, and no other thickness was tried.", "The values leave out spin–orbit coupling."], "values": {"mean_surface_energy_J_per_m2": 0.9, "work_function_eV": [5.08, 4.78], "mean_tensile_surface_stress_averaged_over_directions_N_per_m": 1.8, "outer_atoms_move_out_from_slab_middle_A": [{"Hg": 0.03, "O": -0.07}, {"O": -0.04, "Cd": -0.09}]}, "structure": {"cell": {"a": 7.514, "c": 4.711}, "sites": [["Hg", "2a", 0, 0, 0], ["Cd", "8h", 0.1989, 0.3969, 0], ["O", "2b", 0, 0, 0.5], ["O", "8h", 0.1061, 0.6912, 0]], "relaxed_in": "r²SCAN", "starting_structure": "a calculated one from the Alexandria database", "slab": {"atoms": 30, "thickness_A": 11.3, "surface_cell": {"a": 4.71, "b": 7.51, "gamma": 90.0}}}, "ground_state": {"method": "r²SCAN", "program": "dft", "energy_above_hull_meV_per_atom": 46, "magnetic_order": "none"}, "notes_on_the_results": {"notes": ["Another cut of this face gives 0.89 J/m²."]}, "run_times": {"this_property": ["The learned potential PET-OMat, first guess at the structure, which DFT may not use (10 atoms): 13 s on 4 vCPUs (AMD EPYC).", "The learned potential PET-OMat, screening and relaxations of candidate slabs, 3 runs (at most 112 atoms): from 57 s (1 face) to 8.3 min (14 faces) on 16 vCPUs (AMD EPYC), summing to 10 min.", "r²SCAN relaxation in a fixed cell, 5 runs (cell with vacuum): from 36 s (30 atoms, 40 k-points, 4 steps) to 3.7 min (100 atoms, 12 k-points, 5 steps) on 16 vCPUs (AMD EPYC), summing to 8.4 min.", "r²SCAN single point, 8 runs: from 38 s (10 atoms, 1,728 k-points) to 5.3 min (100 atoms, 30 k-points, cell with vacuum) on 16 vCPUs, summing to 13 min.", "r²SCAN single point, 2 runs: 5 s (20 atoms, 864 k-points) and 6 s (60 atoms, 48 k-points, cell with vacuum) on one H100 GPU.", "r²SCAN single point with band energies (100 atoms, 30 k-points, bands at 14 k-points, cell with vacuum): 7.2 min on 16 vCPUs (AMD EPYC).", "Together these used 10 vCPU-hours and 11 s of an H100.", "These runs were for 5 cuts of its faces together."]}}